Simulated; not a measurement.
{"formula": "RaSrCrAmO6", "space_group": "C2/c", "property": "effective masses", "method": {"name": "r²SCAN+U without spin–orbit coupling or phonons, as the bare bands' conductivity masses, averaged over each edge's carriers at 300 K", "program": "The DFT code and BoltzTraP2 26.3.1", "known_error": "We have no test on magnets or on f bands, whose masses depend strongly on the functional and the U."}, "notes": ["A carrier's mass is the harmonic mean over directions.", "The distance to the next band is the least at one k-point, among the states within 0.1 eV of the edge.", "A density-of-states mass is that of one band with both spins which would hold as many carriers.", "The moments are held in their order, which a real crystal may have lost at 300 K. Another order, even of nearly the same energy, can halve or double a heavy mass.", "These masses can depend strongly on the U, and with the same U two codes differed by a quarter in one of our tests. Real carriers in such a crystal may hop as small polarons, which are left out.", "In reality an actinide's 5f bands are much changed by spin–orbit coupling and by correlation, which are left out, so the figures for any edge that is made of them are only a rough guide.", "Coordinates of k are in the reciprocal axes of the conventional cell.", "The remaining notes are on the crystal's structure and ground state.", "Nearly all the compounds of Am and Ra from which the hull is built are copies of like elements' compounds, so a missing competing phase is likelier than usual.", "A partly filled 5f shell has several states in r²SCAN, and a calculation can end in one that is up to 0.1 eV per atom above the lowest, with another gap and another ranking of the magnetic orders. In our tests against measurement, r²SCAN bound trivalent americium too weakly, by about 0.8 eV for each Am atom, and tetravalent by 0.4. So it can make americium divalent where it really isn't.", "The ground state's moments on americium are the spins alone, without the orbital moments that spin–orbit coupling brings. In trivalent americium, the usual kind, the orbital moment cancels the spin, so americium may really have no moment.", "r²SCAN puts the filled 5f levels of americium too high and the empty ones too low, so the real gap may be much wider than r²SCAN's, as it was by 1.5 to 2 eV in our tests of three dioxides.", "r²SCAN+U can choose the wrong magnetic order, or give one to a crystal that really has none."], "caution": "Some of these results are doubtful; see the notes after them.", "values": {"electron_mass_mₑ": 2.4, "electron_masses_by_direction_mₑ": {"along a": 1.8, "along b": 2.0, "along c": 4.9}, "electron_density_of_states_mass_mₑ": 3.5, "effective_density_of_conduction_states_at_300_K_per_cm3": 1.6e+20, "conduction_bottom_at": "zone-boundary point k = (0.5, 0.5, −0.5)", "distance_to_the_next_conduction_band_of_its_spin_eV": 0.0, "distance_to_the_conduction_bottom_of_the_other_spin_eV": 1.53, "hole_mass_mₑ": 2.8, "hole_masses_by_direction_mₑ": {"along c": 2.3, "along b": 2.9, "along a": 3.1}, "hole_density_of_states_mass_mₑ": 5.3, "effective_density_of_valence_states_at_300_K_per_cm3": 3.1e+20, "valence_top_at": "zone-boundary point k = (0, 1, 0)", "distance_to_the_next_valence_band_of_its_spin_eV": 0.0, "distance_to_the_valence_top_of_the_other_spin_eV": 0.2}, "structure": {"cell": {"a": 8.25, "b": 8.263, "c": 8.219, "beta": 90.05}, "sites": [["Ra", "4e", 0, 0.0007, 0.25], ["Sr", "4e", 0, 0.5037, 0.25], ["Cr", "4c", 0.25, 0.25, 0], ["Am", "4d", 0.25, 0.25, 0.5], ["O", "8f", 0.0067, 0.2589, 0.0147], ["O", "8f", 0.2343, 0.2552, 0.7568], ["O", "8f", 0.2451, 0.4934, 0.9997]], "relaxed_in": "r²SCAN+U (U = 1 eV on Cr)", "starting_structure": "a guess, made by putting other elements into another crystal's structure, with its cell estimated from like compounds, by learned potentials and a fit to DFT's volumes"}, "ground_state": {"method": "r²SCAN+U", "program": "dft", "energy_above_hull_meV_per_atom": 69, "magnetic_order": "ferrimagnetic"}, "notes_on_the_results": {"notes": ["The gap of these bands, 0.75 eV, is well under HSE06's, 1.92, so their edges may be other states than the real ones, or have other shapes.", "The interpolation failed our checks on a uniform k-mesh of 192 points, so these masses are from one of 490, with any finer points near the band edges.", "The remaining notes are on the crystal's structure and ground state.", "The crystal's relaxation began in space group P-1 with 20 atoms in the primitive cell, and ended within 0.03 Å of the higher symmetry of space group C2/c.", "Against the structure on which the magnetic orders were first compared, the lowest one's relaxation shifts atoms by up to 0.13 Å."]}, "run_times": {"this_property": ["r²SCAN+U single point with band energies, 12 runs (20 atoms, 160 k-points, spin-polarised): from 1.9 min (bands at 246 k-points) to 8.7 min (bands at 406 k-points) on 16 vCPUs, summing to 60 min.", "BoltzTraP2, band interpolation and Boltzmann transport (20 atoms, 16 bands, 633 irreducible k-points): 14 s on 4 vCPUs (AMD EPYC).", "BoltzTraP2, band interpolation and Boltzmann transport (20 atoms, 16 bands, 1,793 irreducible k-points): 28 s on 32 vCPUs (AMD EPYC).", "Together these used 16 vCPU-hours."]}}